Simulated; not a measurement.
{"formula": "Yb3Sn5", "space_group": "Cmcm", "property": "electric field gradients and quadrupole couplings", "method": {"name": "r²SCAN", "program": "dft", "known_error": "In our tests on 74 crystals, 83 quadrupole couplings of various elements lay typically 10% from the measured ones, and within 25% four times in five, though small ones can be far off."}, "notes": ["The gradients are for atoms at rest. Vzz is the tensor's principal value of largest size. A site's number counts its element's sites in the structure's order.", "Spin–orbit coupling is left out, which can move the gradients at and beside Yb and Sn. In our tests it moved some heavy elements' by next to nothing, and Bi's in Bi₂Se₃ by over half.", "The remaining notes are on the crystal's structure and ground state.", "r²SCAN binds trivalent Yb too weakly, by about 0.6 eV for each Yb atom beyond its usual error, and divalent YbCl₂ by 0.4, in our tests against measurement. It also puts Yb's filled 4f levels too high, which narrows the gap of a compound of divalent Yb or closes it."], "caution": "Some of these results are doubtful; see the notes after them.", "values": {"sites": {"Yb1": {"Vzz_1e21_V_per_m2": null}, "Yb2": {"Vzz_1e21_V_per_m2": null}, "Sn1": {"Vzz_1e21_V_per_m2": -6.87, "asymmetry": 0.18, "Vzz_axis": "along c"}, "Sn2": {"Vzz_1e21_V_per_m2": -9.76, "asymmetry": 0.94, "Vzz_axis": "towards a neighbouring Yb"}, "Sn3": {"Vzz_1e21_V_per_m2": 6.06, "asymmetry": 0.9, "Vzz_axis": "at 53° to its shortest bond (to Sn)"}}}, "structure": {"cell": {"a": 10.136, "b": 8.131, "c": 10.258}, "sites": [["Yb", "4c", 0, 0.1258, 0.25], ["Yb", "8e", 0.2939, 0, 0], ["Sn", "4c", 0, 0.5171, 0.25], ["Sn", "8f", 0, 0.1936, 0.5443], ["Sn", "8g", 0.2144, 0.7807, 0.25]], "relaxed_in": "r²SCAN", "starting_structure": "a measured one from the Crystallography Open Database"}, "ground_state": {"method": "r²SCAN", "program": "dft", "energy_above_hull_meV_per_atom": 0, "magnetic_order": "none"}, "notes_on_the_results": {"notes": ["In 10²¹ V/m², Vzz comes out as +1.58 (asymmetry 0.28) at Yb1 and +2.39 (asymmetry 0.21) at Yb2. That isn't given as a value, since the f shell may be partly filled, and this calculation can't be relied on for which of its orbitals are filled.", "By Löwdin's projections, Sn1's p orbital along the axis of Vzz holds 0.92 electrons, and the two across it 0.81 each on average; Sn2's p orbital along the axis of Vzz holds 0.96 electrons, and the two across it 0.83 each on average; Sn3's p orbital along the axis of Vzz holds 0.81 electrons, and the two across it 0.93 each on average. These counts move charge from anions to cations, so they compare only between sites with like neighbours, and to about 0.03 electron. In our tests an imbalance of under 0.2 electron followed the gradient poorly.", "Where the asymmetry is near 1, Vzz's sign and axis say little.", "The remaining notes are on the crystal's structure and ground state.", "Learned potentials relaxed some other structures of this formula and put them higher, and DFT didn't calculate them, so one may still be lower.", "Spin–orbit coupling takes the ground state's density of states at the Fermi level from 0.54 to 1.09 per eV per atom. So large a change may come from a sharp peak, and is then unreliable."]}, "run_times": {"this_property": ["r²SCAN single point with electric field gradients, 2 runs (16 atoms): 29 s (216 k-points) and 62 s (500 k-points) on 16 vCPUs (AMD EPYC).", "r²SCAN single point (16 atoms, 216 k-points): 45 s on 16 vCPUs (AMD EPYC).", "Together these used 36 vCPU-minutes."]}}